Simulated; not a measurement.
{"formula": "BaPdCl4", "space_group": "Pbcn", "property": "band gap", "method": {"name": "HSE06, without phonons or spin–orbit coupling, but for the values that name the coupling", "program": "dft", "known_error": "We have no test on such crystals, and in our tests on nine compounds of Pd, Pt or Ir without moments, none an oxide, fluoride or chloride, HSE06 missed the measured gap by 0.3 eV on average, either way."}, "notes": ["If this gap lies between the filled and the empty d levels of Pd, excitations within that shell can absorb light far below it."], "values": {"band_gap_eV": 2.91, "gap_type": "direct", "valence_top_at": "Γ", "conduction_bottom_at": "Γ", "least_direct_gap_eV": 2.91, "band_gap_with_spin_orbit_eV": 2.87}, "structure": {"cell": {"a": 6.849, "b": 12.544, "c": 7.408}, "sites": [["Ba", "4c", 0, 0.352, 0.25], ["Pd", "4a", 0, 0, 0], ["Cl", "8d", 0.1094, 0.1734, 0.5318], ["Cl", "8d", 0.2057, 0.4361, 0.6085]], "relaxed_in": "r²SCAN+rVV10", "starting_structure": "a measured one from the Crystallography Open Database"}, "ground_state": {"method": "r²SCAN+rVV10", "program": "dft", "energy_above_hull_meV_per_atom": 16, "band_gap_eV": 1.48, "magnetic_order": "none"}, "notes_on_the_results": {"notes": ["The gap with spin–orbit coupling is HSE06's, less the 0.04 eV that the coupling takes from the gap in r²SCAN on this structure."]}, "run_times": {"this_property": ["HSE06 single point with band energies (24 atoms, 24 k-points, bands at 4 k-points): 39 s on 32 vCPUs (AMD EPYC).", "r²SCAN single point (24 atoms, 18 k-points): 16 s on 4 vCPUs (AMD EPYC).", "r²SCAN single point (24 atoms, 72 k-points): 14 s on 16 vCPUs (AMD EPYC).", "r²SCAN single point with band energies (24 atoms, 18 k-points, bands at 54 k-points): 26 s on 16 vCPUs (AMD EPYC).", "r²SCAN single point with band energies (24 atoms, 18 k-points, bands at 9 k-points): 28 s on 4 vCPUs (AMD EPYC).", "r²SCAN+SOC single point with band energies (24 atoms, 18 k-points, with a search for the band edges over many further k-points): 45 s on 16 vCPUs (AMD EPYC).", "Together these used 46 vCPU-minutes.", "Of these, the runs added for a study of the band edges with spin–orbit coupling (methods run: r²SCAN, r²SCAN+SOC) used 26 vCPU-minutes.", "A calculation may also rest on runs that weren't added for it."]}}